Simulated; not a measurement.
{"formula": "Ag3GeBr2F6", "space_group": "C2/m", "property": "relaxed structure and formation energy", "method": {"name": "r²SCAN", "program": "dft", "known_error": "On oxides and halides in our tests, it missed measured formation enthalpies by 0.07 eV per atom and volumes by 1% on average. Its competing phases and elements may have used any of our builds. Put on one zero, their energies agreed within 0.13 meV per atom in nine of ten, but about one magnetic run in fifty ended in another state."}, "notes": ["A learned potential took the relaxation's first steps, and DFT finished it. No distortion of lower symmetry was looked for, except any that an order of spins or orbitals brings, so the crystal may be unstable against one.", "The hull is built from a list of measured and predicted phases of these elements, in the same method. Most of those were relaxed by a learned potential and then loosely by DFT, which in a few left the potential's cell as it was.", "In our tests the cohesive energies of 22 transition metals missed by 0.4 eV per atom on average, and a compound carries its elements' errors in proportion.", "The states at the Fermi level are averaged over about 0.1 eV.", "A label such as Ag1 counts that element's sites, in the structure's order.", "Our list of phases has no other structure of this formula, so none was compared.", "Without a U, r²SCAN can turn an insulating oxide or halide with moments into a metal.", "r²SCAN can give a metal moments that are too large, or that the real one lacks, and can choose the wrong order."], "caution": "Some of these results are doubtful; see the notes after them.", "structure": {"cell": {"a": 12.985, "b": 6.335, "c": 4.896, "beta": 88.8}, "sites": [["Ag", "2a", 0, 0, 0], ["Ag", "4f", 0.25, 0.25, 0.5], ["Ge", "2d", 0, 0.5, 0.5], ["Br", "4i", 0.1927, 0, 0.1152], ["F", "4i", 0.3854, 0, 0.7113], ["F", "8j", 0.0582, 0.295, 0.7058]], "relaxed_in": "r²SCAN", "before_relaxation": {"source": "a calculated one from the Alexandria database", "space_group": "C2/m", "cell": {"a": 13.011, "b": 6.47, "c": 5.141, "beta": 90.52}, "sites": [["Ag", "2a", 0, 0, 0], ["Ag", "4f", 0.25, 0.25, 0.5], ["Ge", "2d", 0, 0.5, 0.5], ["Br", "4i", 0.1946, 0, 0.1297], ["F", "4i", 0.3851, 0, 0.7042], ["F", "8j", 0.0607, 0.2958, 0.7003]]}}, "values": {"formation_energy_eV_per_atom": -1.617, "energy_above_hull_meV_per_atom": 5, "cohesive_energy_eV_per_atom": 3.32, "band_gap_eV": 0.0, "states_at_fermi_level_per_eV_per_atom": 0.42, "unenhanced_sommerfeld_coefficient_mJ_per_K2_per_mol_of_atoms": 1.0, "density_g_per_cm3": 5.53, "volume_Å3_per_atom": 16.78, "magnetic_order": "ferromagnetic", "kind_of_order_is_decided_in_this_method": false, "net_moment_μB_per_formula_unit": 0.74, "dimensions_of_bonding": 3, "is_polar": false, "nearest_neighbours_Å": {"Ge–F": 1.79, "Ag–F": 2.47, "Ag–Br": 2.58}, "neighbours": {"Ag1": "4 F at 2.47 Å and 2 Br at 2.58 Å [AgF₄Br₂ octahedron, uneven bonds, angles 81 to 99°]", "Ag2": "4 Br (2 at 2.58 and 2 at 3.47 Å), 4 F (2 at 2.60 and 2 at 2.68 Å) and 2 Ag at 3.17 Å", "Ge": "6 F (2 at 1.79 and 4 at 1.82 Å) [GeF₆ octahedron]", "Br": "5 Ag (3 at 2.58 and 2 at 3.47 Å)", "F1": "1 Ge at 1.79 Å and 2 Ag at 2.60 Å", "F2": "1 Ge at 1.82 Å and 2 Ag at 2.47 and 2.68 Å"}, "shortest_distances_of_other_pairs_Å": {"Ag–Ge": 3.61}, "lowest_mixture_of_other_formulas": [{"formula": "Ag2GeF6", "space_group": "P2_1/c", "share_of_atoms": 0.75, "formation_energy_eV_per_atom": -2.054, "structure_is_from": "Alexandria"}, {"formula": "Ag2Br3", "space_group": "Cm", "share_of_atoms": 0.208, "formation_energy_eV_per_atom": -0.392, "structure_is_from": "Alexandria"}, {"formula": "Br2", "share_of_atoms": 0.042}], "energy_above_that_mixture_meV_per_atom": 5}, "notes_on_the_results": {"notes": ["Through its 2 Br and 4 F, Ag1 shares edges with 4 Ag, and corners with 4 Ag (Ag–Br–Ag 117°) and 4 Ge. Through its 4 Br and 4 F, Ag2 shares faces with 2 Ag, edges with 4 Ag and 2 Ge, and corners with 6 Ag. Through its 6 F, Ge shares edges with 4 Ag, and corners with 4 Ag.", "The formation energy is relative to fcc Ag, diamond Ge, solid Br₂ and F₂ molecules.", "The magnetic order is undecided, since the lowest states are too close to rank with confidence.", "Its Fermi level lies about 0.4 eV below a gap of about 2.3 eV, with 1 hole between them for every 12 atoms."]}, "run_times": {"relaxation_and_ground_state": ["The learned potential PET-MAD, first guess at the structure, which DFT may not use (12 atoms): 13 s on 4 vCPUs (Intel Xeon).", "r²SCAN single point, 2 runs (12 atoms): 17 s (128 k-points, light settings) and 28 s (48 k-points, spin-polarised) on 4 vCPUs (Intel Xeon).", "r²SCAN single point, 14 runs (spin-polarised): from 9 s (12 atoms, 128 k-points, light settings) to 40 s (12 atoms, 512 k-points) on 16 vCPUs (Intel Xeon), summing to 5.3 min.", "r²SCAN relaxation (12 atoms, 192 k-points, spin-polarised, 9 steps): 26 s on 16 vCPUs (AMD EPYC).", "r²SCAN single point with band energies, 2 runs (12 atoms, 512 k-points, spin-polarised): 28 s (bands at 282 k-points) and 53 s (bands at 10 k-points) on 16 vCPUs.", "Together these used 2.0 vCPU-hours."]}}